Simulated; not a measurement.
{"material": "Fm-3m Cu(100) on Fm-3m HoS(100)", "family": "joints between two conductors", "design": {"substrate": "HoS", "film": "Cu", "fit": 1}, "method": "One abrupt interface between two stoichiometric slabs in vacuum, at 0 K, with the film strained to the substrate. Each crystal was relaxed beforehand in r²SCAN+rVV10 in VASP. The learned potential PET-MAD ranked its faces and endings, and with D3 chose the arrangement, and but for a ferromagnet set the film's thinning and inner displacements and each slab's far face, which DFT holds as they are. r²SCAN+rVV10 in our DFT code (PAW, 480 eV, dipole correction) relaxed up to 6 Å on each side of the interface, and the same atoms of each slab alone, for up to three pairs of endings. The values are those of the pair with the highest work of separation less what its two cuts cost in the potential.", "check_against_measurements": {"summary": "The works were compared with published values for 30 pairs. The 6 pairs of solid elements, whose values rest on estimated surface energies, were 0.27 J/m² off (root mean square), but the 24 of a metal on a carbide, nitride or boride, mostly measured as liquid drops and then raised by 28% (the median by which the solid metals' calculated surface energies exceed their liquids' measured surface tensions), were 1.3 J/m² too high on average, and their differences hardly beat predicting none (1.15 against 1.26 J/m²). The work functions of 41 faces, nearly all of elements, were 0.31 eV off, and 0.11 eV too low on average. Works between other compounds, and the distance, are unchecked. About a fifth of the library was added after this comparison: most of its magnets, ordered alloys and semimetals, every crystal of over 24 atoms, and those with Pr, Nd or a noble gas.", "properties": {"work of separation": {"bar": "missed, with an error in a change of 1.18 J/m², against a bar of 0.45 and 1.44 for predicting no change", "least_change_taken_as_resolved": "1.45 J/m²"}, "contact potential": {"bar": "missed, with an error in a change of 0.41 eV, against a bar of 0.30 and 0.82 for predicting no change", "least_change_taken_as_resolved": "0.45 eV"}}}, "warnings": ["The 4f electrons of Ho are held in the core, as for a trivalent atom.", "Nothing tests whether the two crystals would react, or whether this interface could be grown. Other faces, endings or oxygen contents can give very different values."], "caution": "Some of these results are doubtful; see the notes after them.", "substrate": {"formula": "HoS", "space_group": "Fm-3m", "lattice_lengths_A": [5.457, 5.457, 5.457], "face": "(100)", "cells_in_the_ending": 1, "outer_planes_before_relaxing": "HoS, HoS at 2.7 Å", "bare_work_function_eV": 2.44}, "film": {"formula": "Cu", "space_group": "Fm-3m", "lattice_lengths_A": [3.569, 3.569, 3.569], "face": "(100)", "cells_in_the_ending": 1, "outer_planes_before_relaxing": "Cu, Cu at 1.8 Å", "bare_work_function_eV": 4.56}, "fit": "9 cells of Cu(100) on 4 of HoS(100), with [01-1] along [011], in 59.6 Å² and 103 atoms; the film is strained by +1.9% and +1.9% in the plane and −2.9% along its normal", "values": {"work_of_separation_J_per_m2": 1.7, "shortest_distance_across_A": 2.62, "contact_potential_eV": 2.12}, "standard_errors": {}, "definitions": {"work_of_separation_J_per_m2": "The energy to part the interface into two relaxed slabs, with the film still strained.", "shortest_distance_across_A": "The shortest distance between an atom of the substrate and one of the film.", "contact_potential_eV": "The film's work function less the substrate's, on the bare faces that join."}, "search": ["the learned potential PET-MAD, with D3's dispersion, relaxed 32 placings, and has a work of separation of 1.82 J/m² for this one", "HoS ends, before relaxing and in one cell of its face, in HoS, HoS at 2.7 Å", "the potential has no spin, and was given Y in place of Ho"], "other_endings": [], "bonding": "shortest distance across 2.62 Å (Cu–Ho, the film's atom first); contacts within 1.17 times their covalent radii and 0.7 Å of both atoms' shortest: Cu–Ho 15.1 per nm² at 2.62–3.05 Å, Cu–S 6.7 per nm² at 2.72–2.77 Å", "structure": {"cell_A": [[7.718, 0.0, 0.0], [0.0, 7.718, 0.0], [0.0, 0.0, 38.4]], "symbols": "Ho S Ho S Ho S Ho S Ho S Ho S Ho S Ho S Ho S Ho S Ho S Ho S Ho S Ho S Ho S Ho S Ho S Ho S Ho S Ho S Cu Cu Cu Cu Cu Cu Cu Cu Cu Cu Cu Cu Cu Cu Cu Cu Cu Cu Cu Cu Cu Cu Cu Cu Cu Cu Cu Cu Cu Cu Cu Cu Cu Cu Cu Cu Cu Cu Cu Cu Cu Cu Cu Cu Cu Cu Cu Cu Cu Cu Cu Cu Cu Cu Cu Cu Cu Cu Cu Cu Cu Cu Cu", "substrate_atoms": 40, "positions_from_the_learned_potential_A": [[7.72, 0.0, 7.49], [1.93, 1.93, 7.18], [1.93, 1.93, 10.06], [7.72, 0.0, 10.13], [0.0, 0.0, 12.84], [1.93, 1.93, 12.84], [1.93, 1.93, 15.57], [7.71, 7.72, 15.68], [7.72, 7.71, 18.58], [1.93, 1.92, 18.3], [7.72, 3.86, 7.49], [1.93, 5.79, 7.18], [1.93, 5.79, 10.06], [7.72, 3.86, 10.13], [-0.0, 3.86, 12.84], [1.93, 5.79, 12.84], [1.93, 5.79, 15.57], [0.0, 3.86, 15.7], [7.71, 3.85, 18.64], [1.93, 5.78, 18.3], [3.86, 0.0, 7.49], [5.79, 1.93, 7.18], [5.79, 1.93, 10.06], [3.86, 0.0, 10.13], [3.86, -0.0, 12.84], [5.79, 1.93, 12.84], [5.79, 1.92, 15.57], [3.86, 7.72, 15.64], [3.86, 7.7, 18.46], [5.78, 1.92, 18.3], [3.86, 3.86, 7.49], [5.79, 5.79, 7.18], [5.79, 5.79, 10.06], [3.86, 3.86, 10.13], [3.86, 3.86, 12.84], [5.79, 5.79, 12.84], [5.79, 5.79, 15.56], [3.86, 3.86, 15.68], [3.86, 3.85, 18.58], [5.79, 5.78, 18.29], [2.6, 6.4, 31.22], [3.88, 5.11, 29.55], [2.6, 6.4, 27.82], [3.89, 5.11, 26.12], [2.63, 6.43, 24.42], [3.89, 5.17, 22.66], [2.57, 6.36, 20.82], [5.17, 6.4, 31.22], [6.46, 5.11, 29.55], [5.17, 6.4, 27.82], [6.46, 5.11, 26.12], [5.14, 6.43, 24.42], [6.41, 5.17, 22.76], [5.2, 6.37, 20.81], [0.03, 6.4, 31.22], [1.31, 5.11, 29.55], [0.03, 6.4, 27.82], [1.31, 5.11, 26.12], [0.03, 6.43, 24.41], [1.37, 5.16, 22.76], [0.02, 6.37, 21.1], [2.6, 3.83, 31.22], [3.88, 2.54, 29.55], [2.6, 3.83, 27.82], [3.89, 2.54, 26.12], [2.63, 3.83, 24.41], [3.89, 2.48, 22.66], [2.57, 3.82, 21.1], [5.17, 3.83, 31.22], [6.46, 2.54, 29.55], [5.17, 3.83, 27.82], [6.46, 2.54, 26.12], [5.14, 3.83, 24.42], [6.41, 2.5, 22.77], [5.21, 3.83, 21.09], [0.03, 3.83, 31.22], [1.31, 2.54, 29.55], [0.03, 3.83, 27.82], [1.31, 2.54, 26.12], [0.03, 3.83, 24.41], [1.36, 2.49, 22.77], [0.03, 3.83, 21.29], [2.6, 1.25, 31.22], [3.88, 7.68, 29.55], [2.6, 1.25, 27.82], [3.89, 7.69, 26.12], [2.63, 1.23, 24.42], [3.88, 7.68, 22.52], [2.56, 1.28, 20.83], [5.17, 1.25, 31.22], [6.46, 7.68, 29.55], [5.17, 1.25, 27.82], [6.46, 7.69, 26.12], [5.15, 1.23, 24.42], [6.39, 7.69, 22.66], [5.2, 1.29, 20.82], [0.03, 1.25, 31.22], [1.31, 7.68, 29.55], [0.03, 1.25, 27.82], [1.31, 7.69, 26.12], [0.02, 1.23, 24.41], [1.37, 7.69, 22.66], [0.02, 1.3, 21.1]], "relaxed_positions_A": [[7.72, 0.0, 7.49], [1.93, 1.93, 7.18], [1.93, 1.93, 10.06], [7.72, 0.0, 10.13], [0.0, 0.0, 12.84], [1.93, 1.93, 12.84], [1.94, 1.92, 15.53], [7.72, 7.72, 15.64], [7.72, 7.72, 18.51], [1.93, 1.92, 18.22], [7.72, 3.86, 7.49], [1.93, 5.79, 7.18], [1.93, 5.79, 10.06], [7.72, 3.86, 10.13], [0.0, 3.86, 12.84], [1.93, 5.79, 12.84], [1.94, 5.79, 15.54], [0.0, 3.86, 15.65], [7.72, 3.86, 18.57], [1.93, 5.79, 18.22], [3.86, 0.0, 7.49], [5.79, 1.93, 7.18], [5.79, 1.93, 10.06], [3.86, 0.0, 10.13], [3.86, 0.0, 12.84], [5.79, 1.93, 12.84], [5.78, 1.92, 15.54], [3.86, 7.72, 15.62], [3.86, 7.71, 18.41], [5.79, 1.93, 18.22], [3.86, 3.86, 7.49], [5.79, 5.79, 7.18], [5.79, 5.79, 10.06], [3.86, 3.86, 10.13], [3.86, 3.86, 12.84], [5.79, 5.79, 12.84], [5.78, 5.79, 15.54], [3.86, 3.86, 15.64], [3.86, 3.86, 18.51], [5.79, 5.79, 18.23], [2.6, 6.4, 31.25], [3.88, 5.11, 29.58], [2.6, 6.4, 27.85], [3.88, 5.12, 26.15], [2.62, 6.42, 24.41], [3.89, 5.17, 22.65], [2.58, 6.38, 20.83], [5.17, 6.4, 31.25], [6.46, 5.11, 29.58], [5.17, 6.4, 27.85], [6.46, 5.12, 26.15], [5.15, 6.42, 24.41], [6.42, 5.15, 22.74], [5.19, 6.38, 20.82], [0.03, 6.4, 31.25], [1.31, 5.11, 29.58], [0.03, 6.4, 27.85], [1.31, 5.12, 26.15], [0.02, 6.43, 24.4], [1.35, 5.15, 22.74], [0.03, 6.39, 21.05], [2.6, 3.83, 31.25], [3.88, 2.54, 29.58], [2.6, 3.83, 27.85], [3.88, 2.54, 26.15], [2.63, 3.83, 24.4], [3.89, 2.49, 22.65], [2.58, 3.83, 21.06], [5.17, 3.83, 31.25], [6.46, 2.54, 29.58], [5.17, 3.83, 27.85], [6.46, 2.54, 26.15], [5.14, 3.83, 24.4], [6.42, 2.51, 22.74], [5.19, 3.83, 21.05], [0.03, 3.83, 31.25], [1.31, 2.54, 29.58], [0.03, 3.83, 27.85], [1.31, 2.54, 26.15], [0.02, 3.83, 24.4], [1.35, 2.51, 22.75], [0.03, 3.83, 21.2], [2.6, 1.26, 31.25], [3.88, 7.69, 29.58], [2.6, 1.26, 27.85], [3.88, 7.69, 26.15], [2.62, 1.24, 24.41], [3.89, 7.69, 22.55], [2.58, 1.28, 20.84], [5.17, 1.26, 31.25], [6.46, 7.69, 29.58], [5.17, 1.26, 27.85], [6.46, 7.69, 26.15], [5.15, 1.24, 24.41], [6.4, 7.69, 22.65], [5.19, 1.28, 20.83], [0.03, 1.26, 31.25], [1.31, 7.69, 29.58], [0.03, 1.26, 27.85], [1.31, 7.69, 26.15], [0.02, 1.23, 24.4], [1.36, 7.69, 22.65], [0.03, 1.27, 21.06]], "largest_force_eV_per_A": 0.015}, "notes_on_the_results": {"known_limit": "Where our DFT code holds a lanthanide's 4f shell in the core, it uses pslibrary's PAW files with an added f projector. That projector was set by agreement with VASP, so a repeat in VASP isn't wholly independent. "}, "run_times": ["structure search with the learned potential PET-MAD and D3 (103 atoms): 88 s on 16 vCPUs (AMD EPYC).", "r²SCAN+rVV10 relaxation of a slab in our DFT code, 3 runs (40 to 103 atoms): 30 to 182 s each on 16 vCPUs (AMD EPYC).", "r²SCAN+rVV10 single point of a slab in our DFT code, 3 runs (40 to 103 atoms): 14 to 1,091 s each on 16 vCPUs (AMD EPYC, Intel Xeon)."]}